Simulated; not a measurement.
{"formula": "ScGa4", "space_group": "Imma", "property": "plasma frequency and Fermi velocity", "method": {"name": "r²SCAN", "program": "The DFT code and BoltzTraP2 26.3.1", "known_error": "In our tests on 28 metals, its plasma frequencies missed the measured ones by 13% in the median and were mostly too high, most of all in the magnets Fe and FeSn, at 1.7 and 2.6 times the measured."}, "notes": ["BoltzTraP2 interpolated the bands from 1331 irreducible k-points. The sums over the Fermi surface are at 300 K, without spin–orbit coupling. The plasma frequency is Drude's, unscreened. All electrons are taken to have one mean free path λ, which isn't calculated. Correlations that make electrons heavier are left out."], "values": {"plasma_frequency_eV": 4.63, "rms_fermi_velocity_1e5_m_per_s": 7.07, "resistivity_times_mean_free_path_1e-16_ohm_m2": 17.3, "lowest_plasma_frequency_eV": 4.09, "highest_plasma_frequency_eV": 5.45, "resistivity_times_mean_free_path_along_best_axis_1e-16_ohm_m2": 13.0, "resistivity_times_mean_free_path_along_worst_axis_1e-16_ohm_m2": 21.7}, "structure": {"cell": {"a": 4.29, "b": 5.952, "c": 13.428}, "sites": [["Sc", "4e", 0, 0.25, 0.3932], ["Ga", "4a", 0, 0, 0], ["Ga", "4e", 0, 0.25, 0.6059], ["Ga", "8h", 0, 0.0224, 0.8019]], "relaxed_in": "r²SCAN", "starting_structure": "a calculated one from the Alexandria database"}, "ground_state": {"method": "r²SCAN", "program": "dft", "energy_above_hull_meV_per_atom": 69, "magnetic_order": "none"}, "notes_on_the_results": {"notes": ["The plasma frequency is 5.45 eV along a, 4.23 along b and 4.09 along c, with a root mean square of 4.63. On their own k-mesh, these sums have 0.28 states per eV and atom at the Fermi level.", "The resistivity times λ is 13.0 × 10⁻¹⁶ Ω m² along a, 20.0 along b and 21.7 along c, with a harmonic mean of 17.3."]}, "run_times": {"this_property": ["r²SCAN single point with band energies, 7 runs (10 atoms, 243 k-points): from 6 s (bands at 93 k-points) to 31 s (bands at 1,331 k-points) on 16 vCPUs (AMD EPYC), summing to 1.7 min.", "BoltzTraP2, band interpolation and Boltzmann transport, 4 runs (10 atoms): from 6 s (4 bands, 93 irreducible k-points) to 14 s (6 bands, 1,331 irreducible k-points) on 4 vCPUs (Intel Xeon), summing to 39 s.", "Together these used 30 vCPU-minutes."]}}